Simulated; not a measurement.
{"fragment": "CH3N(CH3)CH2C(CH3)O", "formula": "C5H11NO", "covered_by": "O*, 12 in the cell, or 10.4 a nm²", "face": "NiSi(111)", "about": "Part of a network of reactions for the thermal atomic layer deposition of NiSi on itself. The slab was cut from the crystal at rev-vdW-DF2's lattice (a = 5.156, b = 3.364, c = 5.600 Å), and is 8.2 Å thick, with its lowest 57% of atoms held and Ni and Si outermost. In rev-vdW-DF2 it had the lowest surface energy, by only 1 to 3%, of 39 endings of 9 low-index faces that aren't polar, each in its smallest cell, at chemical potentials midway between those of the film's equilibria with its two neighbouring solids. In rev-vdW-DF2's tests of this slab with Cl, CO and an adatom, a finer k-mesh than the energies' moved an energy of adsorption by up to 0.01 eV (0.8%), a wider cell (where the site was the same) by 0.009 eV (0.7%), and more held layers by 0.03 eV (2.3%), where the percentages are of those energies' mean size.", "method": "Plane-wave PAW DFT in our DFT code. rev-vdW-DF2 made the structures and vibrations, from starts that learned potentials proposed, and r²SCAN+rVV10, optB88-vdW and RPBE are single points on those structures. optB88-vdW is close kin to rev-vdW-DF2, so their agreement shows little. RPBE has no dispersion, so it binds large fragments too weakly, to the slab and to each other. A star marks what is adsorbed. Energies are electronic, with no zero-point energy unless they say so. PET-MAD ran with D3 dispersion. The slab is Ni42Si48, with its lowest 51 atoms held, in a cell of 1.16 nm² by 25 Å, with a dipole correction. Its k-mesh is 2×2 shifted for structures and 3×3 shifted for energies, which are extrapolated from a Gaussian smearing of 0.2 eV. Each energy had a search for lower electronic states. rev-vdW-DF2's also tested for a magnet, and the other methods have spin only where it found one. In a bond or a structure the slab's atoms are marked (s) and the layer's (l), and z is from the slab's highest atom under the layer alone. Atoms count as bonded within 1.22 times the sum of their covalent radii plus 0.1 Å, and hollows of different stacking aren't told apart. Wavenumbers are with the slab held still, so by the reduced mass the stretch of a bond to one of its atoms is too low, by up to about half where that atom is much the lighter. The layer is held still too, so the stretch of a heavy atom's bond to one of its light atoms can be several times too low. The layer's copies are spectators, and whatever the equation names is added to them. Every structure has that same count, which stay whole on the slab but are arranged anew, and its energy is taken against the layer alone, as its own search arranged it, which needn't be the lowest way. What is added can squeeze the spectators into the rest of a small cell, which can cost more than on a wide face at this coverage. Only a metal atom that is added, bare or in a complex, may bond to spectators, and not if one of its ligands is their like. Any other bond to one counts as another species, and so as another step. Whether such a layer would form, or last at a process's temperature, isn't tested here.", "the_layer_alone_in_rev-vdW-DF2": {"copies_by_their_bonds": {"O to 2 Si": 9, "O to 2 Ni and 1 Si": 1, "O to 1 Ni and 2 Si": 1, "O to 1 Ni and 1 Si": 1}, "it_rebuilds_the_face": "It moves atoms of the slab by up to about 1.8 Å."}, "known_errors": ["Against 9 binding energies of H, O and small molecules on Ru, Rh and Ir, derived from measurements, the mean absolute error was 0.33 eV (29% of the mean size) in rev-vdW-DF2, 0.49 (43%) in r²SCAN+rVV10, 0.33 (29%) in optB88-vdW and 0.29 (25%) in RPBE. In rev-vdW-DF2, all of them were too strong. RPBE's error is mostly that of NH₃ and two alkanes, which it binds too weakly or not at all. In rev-vdW-DF2, 7 differences between them of over 0.2 eV (0.61 on average) were 25% off, and 100% had the right sign. So rev-vdW-DF2 missed our pass mark (0.2 eV and 25%, with differences under 50% off and 85% right in sign). Trends between faces are barely tested. No measured case had a halogen, a precursor or a large ligand, or was on Mo or a compound.", "That check is of clean faces. Among spectators only two values were checked, water's binding among O on Ru and CO's barrier to burning among O on Rh (with 0.44 of a layer, against the measured 0.5), and the mean absolute error was 0.18 eV (20% of the mean size) in rev-vdW-DF2, 0.33 (37%) in r²SCAN+rVV10, 0.18 (21%) in optB88-vdW and 0.27 (30%) in RPBE. These are too few for a pass.", "A lower arrangement may exist. A fragment that is no step's reactant has seldom had such a start.", "Of 161 random states and tops on covered faces, a search twice as long from another seed found one lower by over 0.1 eV for 29 (18%), by 1.12 eV at most, and only a higher one for 25. It found one for 1 of the 2 that had none.", "In 14 random cases with no spin in the narrower cells, VASP's r²SCAN+rVV10 gave the saddles' heights over their two ends within 0.008 eV of this program's on average (1.0% of their mean size), and 0.04 eV at worst."], "search": "The learned potential PET-MAD relaxed 62 starts, and then 32 changes to the lowest. Some were set aside, as it bonded to a spectator (1 start); one of the slab's atoms left its site (1 start). Another learned potential relaxed the lowest again. DFT relaxed 1 of the proposed structures.", "reaction": "CH3N(CH3)CH2C(CH3)O(g) → CH3N(CH3)CH2C(CH3)O*", "its_energy_eV": {"covered": {"r²SCAN+rVV10": -3.62, "optB88-vdW": -3.46, "RPBE": -1.34, "signs": "agree"}, "clean": {"rev-vdW-DF2": -2.74, "r²SCAN+rVV10": -3.17, "optB88-vdW": -2.8, "RPBE": -0.98}}, "rise_from_the_clean_face_eV": {"rev-vdW-DF2": -0.52, "r²SCAN+rVV10": -0.45, "optB88-vdW": -0.66, "RPBE": -0.36, "range": "0.30 eV, 60% of their mean size (0.21 eV without RPBE)", "signs": "agree"}, "in_rev-vdW-DF2": {"bonded": "C to 1 Si; O to 1 Si; N to 1 Si", "bonded_on_the_clean_face": "C to 1 Si; O to 1 Si; N to 1 Si", "bonds_to_the_slab_Å": {"C5–Si(s)": [1.95], "O6–Si(s)": [1.65], "N10–Si(s)": [2.02]}, "own_bonds_Å": {"C1–C5": 1.53, "C5–O6": 1.42, "C5–C7": 1.53, "C7–N10": 1.52, "N10–C11": 1.5, "N10–C15": 1.49}, "bader_charge_e": -1.3, "bader_charges_e": {"C1": 0.01, "C5": -0.07, "O6": -1.33, "C7": 0.26, "N10": -1.13, "C11": 0.26, "C15": 0.27}, "work_function_eV": {"the_layer_alone": 5.77, "with_it": 4.45}, "to_the_nearest_spectators_Å": ["H18–O(l) 2.38", "O6–O(l) 2.51", "H4–O(l) 2.53"], "structure_Å": "C1 0.00 0.00 2.29; H2 0.09 -0.37 3.33; H3 0.93 -0.25 1.77; H4 -0.11 1.09 2.31; C5 -1.18 -0.68 1.61; O6 -0.94 -2.08 1.55; C7 -2.43 -0.43 2.45; H8 -2.61 0.65 2.50; H9 -2.26 -0.82 3.47; N10 -3.72 -1.07 1.96; C11 -3.84 -2.47 2.50; H12 -3.87 -2.42 3.60; H13 -2.98 -3.07 2.18; H14 -4.77 -2.92 2.12; C15 -4.84 -0.28 2.53; H16 -4.75 -0.27 3.63; H17 -4.78 0.76 2.16; H18 -5.80 -0.72 2.24; Si(s) -1.55 -0.07 -0.20; Si(s) -0.96 -2.92 0.13; Si(s) -3.94 -1.13 -0.05; O(l) -7.38 0.45 0.89; O(l) -1.45 -4.38 0.69; O(l) -0.23 2.89 0.54"}, "doubts": ["Some of these results are doubtful; see the notes after them."], "notes_on_the_results": {"doubts": ["CH3N(CH3)CH2C(CH3)O*, with the layer, moves an atom of the slab by about 2.0 Å, so it doesn't simply lie on the face as that was cut."]}, "run_times": ["a search for a fragment's layers with the learned potential PET-MAD (111 atoms): 2,216 s on 16 vCPUs (AMD EPYC).", "anneals by molecular dynamics, and relaxations with a learned potential, and not DFT (102 atoms): 138 s on one shared H100.", "relaxations with a learned potential, and not DFT, 2 runs (102 to 120 atoms): 1 to 3 s each on one shared H100.", "rev-vdW-DF2 relaxation of a slab in our DFT code, 6 runs (102 to 120 atoms): 75 to 210 s each on 16 vCPUs (AMD EPYC, Intel Xeon).", "rev-vdW-DF2 single point on a slab in our DFT code, with a search for lower electronic states, 6 runs (102 to 120 atoms): 23 to 1,306 s each on 16 vCPUs (AMD EPYC, Intel Xeon).", "a search for a fragment's poses with the learned potential PET-MAD (108 atoms): 953 s on 16 vCPUs (Intel Xeon).", "a search for a fragment's poses among spectators with the learned potential PET-MAD (120 atoms): 1,141 s on 16 vCPUs (Intel Xeon).", "r²SCAN+rVV10 single point on a slab in our DFT code, with a search for lower electronic states, 3 runs (102 to 120 atoms): 181 to 317 s each on 16 vCPUs (AMD EPYC, Intel Xeon).", "optB88-vdW single point on a slab in our DFT code, with a search for lower electronic states, 3 runs (102 to 120 atoms): 75 to 215 s each on 16 vCPUs (AMD EPYC, Intel Xeon).", "RPBE single point on a slab in our DFT code, with a search for lower electronic states, 3 runs (102 to 120 atoms): 56 to 103 s each on 16 vCPUs (AMD EPYC, Intel Xeon).", "rev-vdW-DF2 force constants of an adsorbate by finite differences in our DFT code, 3 runs (120 atoms): 708 to 1,366 s each on 16 vCPUs (AMD EPYC, Intel Xeon)."]}